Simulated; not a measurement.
{"formula": "Nb", "space_group": "Im-3m", "property": "sound speeds, the Debye temperature, and rough estimates of the thermal conductivity", "method": {"name": "Christoffel's equation for sound, starting from the crystal as relaxed in BLYP", "program": "dft", "in_general": "The elastic constants, from strained cells in the ground state's own method, give the speeds and the Debye temperature. Cahill's model gives the conductivity of a glass, and Slack's formula a rough one for the crystal, with no scattering calculated and the anharmonicity guessed from Poisson's ratio. In our test on 51 measured crystals, with r²SCAN's elastic constants, Slack's was typically off by a factor of 2.6, either way. The ground state's own program gives the stresses. Our own scripts fit the elastic constants to them, and apply the published formulas."}, "structure": {"cell": {"a": 3.351}, "sites": [["Nb", "2a", 0, 0, 0]], "relaxed_in": "BLYP", "starting_structure": "a measured one from the Crystallography Open Database"}, "values": {"longitudinal_sound_speed_of_a_polycrystal_in_km/s": null, "shear_sound_speed_of_a_polycrystal_in_km/s": null, "Debye_mean_of_the_sound_speeds_in_km/s": null, "highest_sound_speed_in_any_direction_in_km/s": null, "lowest_sound_speed_in_any_direction_in_km/s": null, "acoustic_impedance_of_a_polycrystal_in_MRayl": null, "Debye_temperature_from_the_elastic_constants_in_K": null, "least_lattice_thermal_conductivity_at_300_K_by_Cahill's_model_in_W/(m_K)": null, "lattice_thermal_conductivity_at_300_K_by_Slack's_formula_in_W/(m_K)": null}, "notes_on_the_results": {"notes": ["Sound, from the elastic constants by the DFT code's BLYP: there are no speeds to give.", "Elastic constants in GPa (atoms relaxed under strains of about 2%): C₁₁ = 220, C₁₂ = 127, C₄₄ = −0.1.", "No moduli are given, since the strain ε₆ costs too little to tell whether the crystal is mechanically stable."]}, "run_times": {"this_calculation": ["BLYP relaxation in a fixed cell for the elastic constants, 2 runs (1 atom, 28×28×28 k-mesh, 1 step): 8 to 14 s each on 4 vCPUs (AMD EPYC)."]}}